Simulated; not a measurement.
{"material": "amorphous Si₄₂Ti₃₂Ge₂₆ oxide", "nominal_atomic_percent": {"Ge": 8.67, "O": 66.67, "Si": 14.0, "Ti": 10.67}, "how_its_cells_were_made": "The learned potential PET-MAD-S 1.6 cooled 6 melts of about 100 atoms (starting temperature 3900 to 4200 K) at 86 to 93 K/ps, with its pressure corrected to DFT's, to 45% of their starting temperature, and then to 300 K in a few ps. VASP, in r²SCAN+rVV10 without spin, then relaxed each glass's atoms and volume at 0 K. Springs kept the hot anions from pairing. So fast a quench leaves more disorder than a real glass has, and the composition may really crystallise or unmix.", "cell": "Number 6 of 6. One cell's values scatter about the glass's.", "atoms_in_the_cell": {"Ge": 8, "O": 64, "Si": 14, "Ti": 10}, "structure": {"method": "A learned potential's quench, last relaxed in r²SCAN+rVV10 by our DFT code.", "cubic_cell_side_angstrom": 11.115, "positions_angstrom": {"Ge": [[0.92, 8.23, 4.09], [5.87, 10.29, 4.3], [9.48, 1.87, 6.52], [2.02, 5.47, 4.18], [5.28, 4.79, 3.74], [1.78, 1.99, 9.0], [5.94, 5.28, 9.42], [7.32, 2.91, 10.65]], "O": [[7.77, 5.32, 6.41], [4.14, 8.43, 10.27], [4.49, 10.91, 9.81], [10.28, 11.08, 10.26], [5.72, 6.02, 7.88], [6.23, 9.57, 0.18], [10.73, 3.11, 6.78], [1.29, 5.36, 2.62], [3.69, 5.76, 3.6], [1.34, 1.62, 5.6], [3.7, 5.55, 0.68], [9.73, 0.44, 5.53], [10.73, 7.08, 4.09], [3.9, 1.2, 5.56], [6.04, 1.81, 10.27], [2.23, 0.29, 3.6], [8.28, 6.3, 3.51], [2.1, 8.61, 8.66], [8.35, 9.7, 7.24], [5.7, 3.33, 5.79], [0.18, 10.38, 1.62], [6.96, 3.44, 1.16], [6.1, 9.25, 8.61], [1.51, 0.38, 8.35], [2.08, 8.44, 2.78], [2.06, 3.12, 7.68], [0.14, 9.77, 4.36], [1.84, 7.41, 0.01], [1.66, 4.27, 5.34], [8.78, 8.75, 4.64], [8.22, 6.16, 0.78], [8.89, 2.19, 10.55], [2.36, 10.25, 6.0], [6.03, 0.93, 4.26], [9.48, 8.12, 2.07], [6.12, 10.37, 6.1], [4.57, 4.2, 9.7], [2.1, 7.14, 4.93], [9.4, 3.95, 2.37], [5.57, 5.93, 5.12], [1.8, 4.53, 10.67], [5.93, 5.62, 2.21], [7.7, 2.17, 6.6], [4.59, 7.72, 1.84], [3.17, 6.26, 9.23], [7.34, 4.27, 9.52], [5.89, 6.45, 10.76], [6.68, 7.86, 6.4], [8.35, 10.67, 1.11], [9.19, 3.03, 4.83], [10.74, 1.71, 3.07], [4.46, 9.24, 4.26], [8.09, 1.71, 2.86], [6.71, 9.68, 2.89], [10.71, 6.14, 0.62], [5.08, 1.52, 7.91], [0.29, 2.31, 9.84], [9.58, 1.19, 8.15], [3.26, 2.0, 9.9], [5.92, 0.7, 1.59], [7.02, 4.01, 3.74], [4.78, 3.22, 3.11], [9.58, 8.35, 10.73], [11.02, 9.26, 6.97]], "Si": [[9.23, 7.59, 3.62], [2.76, 7.73, 9.82], [6.44, 6.27, 6.45], [2.51, 0.55, 5.19], [10.02, 1.45, 9.66], [5.07, 6.38, 1.04], [9.47, 7.17, 0.7], [5.28, 9.53, 9.99], [6.8, 9.28, 7.16], [9.38, 2.58, 3.25], [4.71, 1.36, 9.48], [6.79, 10.45, 1.43], [1.16, 3.06, 6.33], [3.29, 5.01, 10.26]], "Ti": [[1.48, 9.9, 7.56], [7.94, 5.02, 2.18], [0.47, 0.1, 3.14], [1.32, 5.83, 0.82], [6.29, 2.14, 2.64], [3.69, 7.85, 3.4], [9.63, 9.79, 5.95], [9.87, 9.98, 0.47], [5.56, 1.58, 6.18], [7.52, 3.74, 5.55]]}}, "density": {"method": "The volume that VASP's r²SCAN+rVV10 gave after the learned potential's quench.", "known_error": "It was 4% from the measured density (root mean square) in 45 oxide glasses and dense films.", "g_per_cm3": 2.99}, "thermal_conductivity": {"method": "Calculated by the harmonic theory of Allen and Feldman, in r²SCAN+rVV10 without spin, by our plane-wave PAW DFT code. That relaxed the cell's atoms again at its volume, to 0.003 eV/Å, and found its force constants by perturbation theory, at 500 eV and Γ. They were interpolated to 4×4×4 wavevectors, with the long-ranged forces of the Born charges. A mode's diffusivity sums its couplings to the others by the heat flux, and we gave that sum's delta function a Gaussian's standard deviation of 1.4 meV, which is four spacings of the lower half of the modes. The modes have Bose–Einstein statistics, and the structure is frozen at every temperature. Anharmonicity, the long free paths of sound waves, any electrons' heat and a film's interfaces are left out.", "known_error": "It usually reads low, and it failed its check on films. For about 55 bulk oxide glasses at room temperature, it gave a median 0.8 of the measured value, and 0.65 to 1.1 for eight in ten. About a quarter of those were measured as diffusivities, which we multiplied by our own heat capacities. For 19 oxide and nitride films the median was 0.8 too, but that range was 0.5 to 1.6, and it predicted the changes between one laboratory's films no better than assuming none. In–Zn and In–Ga–Zn oxides read 0.45 to 0.75, and no oxide of Hf or Zr could be checked. Other temperatures are nearly unchecked, and the cold values can be much lower still, as Si₃N₄'s was at 100 K.", "at_300_k_w_per_m_k": 0.76, "along_x_y_and_z_at_300_k_w_per_m_k": [0.761, 0.75, 0.77], "by_temperature_w_per_m_k": {"100 K": 0.416, "150 K": 0.555, "200 K": 0.646, "250 K": 0.711, "300 K": 0.76, "400 K": 0.829, "500 K": 0.872, "600 K": 0.9}}, "dielectric_response": {"method": "Perturbation theory in r²SCAN+rVV10 by our DFT code, on a shifted 2×2×2 mesh, with the ions' part from the harmonic modes at Γ. One soft mode can dominate that part in a cell.", "known_error": "These weren't themselves checked against measurements. In 356 oxide cells both constants were a median 2% above those of a method in VASP, whose static constant erred by about 25% against measured oxides. That one was 1.6 to 1.8 times too high for five of nine films with much La or Zr, and only 0.4 to 0.6 of the four highest measured constants, those of Nb₂O₅, SrTa₂O₆, LaLuO₃ and a bismuth borate.", "electronic_dielectric_constant": 2.92, "static_dielectric_constant": 6.82, "mean_born_charges_e": {"Ge": 3.49, "O": -1.87, "Si": 3.65, "Ti": 4.06}}, "run_times": ["r²SCAN+rVV10 relaxation, perturbation theory with a field and Allen–Feldman sums in our DFT code (96 atoms): 498 s on 16 vCPUs (AMD EPYC)."]}